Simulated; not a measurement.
{"series": "Guests in place of Si at the Σ3 (112)[1-10] symmetric tilt boundary of CoSi2 (fluorite)", "what_changes": "the guest", "about": "These values are gathered from the members' own records, and the series may have further members that aren't given here. A pair of members is compared in the methods that have both. The methods disagree on it if two put it in opposite orders, each by more than any stated margin, and it's otherwise too close to tell if one is within that margin. Signs are counted likewise. A percentage is null where the mean size is within the margin. Agreement between methods doesn't show that they're right.", "quantities": [{"quantity": "segregation energy, in eV: the guest's lowest form at the boundary less its lowest in the bulk, so negative where it's bound", "methods_and_checks": [{"for": ["B in place of Si", "C in place of Si", "Al in place of Si", "P in place of Si", "S in place of Si", "Ti in place of Si", "Cu in place of Si", "As in place of Si", "Sb in place of Si"], "about": "r²SCAN relaxations, from a learned potential's search, with the other methods as single points on those structures, scaled to their own lattices. They're at 0 K, with one guest in a small periodic cell. A guest is kept to its named sort of site, in the bulk too, though it may prefer another. In our tests on 6 cases in conducting compounds, twice the area moved the lowest segregation energy by 0.03 eV on average (3% of the mean size, and at most 0.05 eV), and the change in the work of separation by 0.02 eV on average (2% of the mean size, and at most 0.03 eV). Harder searches on other potentials found a form over 0.05 eV lower, in the bulk or at the boundary, in 1 of 20 random cases, and on the faces in 1 of 20. The wider cells were of NiAl, RuAl and TiN, the searches were in those, ZrN and TaN, and neither had a silicide or an antisite. Too few measurements could be compared to pass or fail our segregation energies in conducting compounds. Against the only one, a loosely measured free energy in NiAl, r²SCAN bound the guest too strongly, by 438% of the measured size."}, {"for": ["Cl in place of Si"], "about": "r²SCAN relaxations, from a learned potential's search, with the other methods as single points on those structures, scaled to their own lattices. They're at 0 K, with one guest in a small periodic cell. A guest is kept to its named sort of site, in the bulk too, though it may prefer another. In our tests on 6 cases in conducting compounds, twice the area moved the lowest segregation energy by 0.03 eV on average (3% of the mean size, and at most 0.05 eV), and the change in the work of separation by 0.02 eV on average (2% of the mean size, and at most 0.03 eV). Harder searches on other potentials found a form over 0.05 eV lower, in the bulk or at the boundary, in 1 of 20 random cases, and on the faces in 1 of 20. The wider cells were of NiAl, RuAl and TiN, the searches were in those, ZrN and TaN, and neither had a silicide or an antisite. The perfect crystal's energy, from which a segregation energy counts, is corrected to a cell of 324 sites, by r²SCAN's change there, in every method. Too few measurements could be compared to pass or fail our segregation energies in conducting compounds. Against the only one, a loosely measured free energy in NiAl, r²SCAN bound the guest too strongly, by 438% of the measured size."}, {"for": ["Mn in place of Si", "Co in place of Si"], "about": "r²SCAN relaxations, from a learned potential's search, with the other methods as single points on those structures, scaled to their own lattices. They're at 0 K, with one guest in a small periodic cell. A guest is kept to its named sort of site, in the bulk too, though it may prefer another. In our tests on 6 cases in conducting compounds, twice the area moved the lowest segregation energy by 0.03 eV on average (3% of the mean size, and at most 0.05 eV), and the change in the work of separation by 0.02 eV on average (2% of the mean size, and at most 0.03 eV). Harder searches on other potentials found a form over 0.05 eV lower, in the bulk or at the boundary, in 1 of 20 random cases, and on the faces in 1 of 20. The wider cells were of NiAl, RuAl and TiN, the searches were in those, ZrN and TaN, and neither had a silicide or an antisite. Too few measurements could be compared to pass or fail our segregation energies in conducting compounds. Against the only one, a loosely measured free energy in NiAl, r²SCAN bound the guest too strongly, by 438% of the measured size."}], "members": [{"member": "B in place of Si", "r²SCAN": -0.94, "PBEsol": -0.92, "RPBE": -0.73}, {"member": "C in place of Si", "r²SCAN": -0.88, "PBEsol": -0.85, "RPBE": -0.68}, {"member": "Al in place of Si", "r²SCAN": -0.58, "PBEsol": -0.49, "RPBE": -0.47}, {"member": "P in place of Si", "r²SCAN": -0.02, "PBEsol": -0.05, "RPBE": -0.03}, {"member": "S in place of Si", "r²SCAN": -0.22, "PBEsol": -0.24, "RPBE": -0.26}, {"member": "Cl in place of Si", "r²SCAN": -1.07, "PBEsol": -0.95, "RPBE": -0.99}, {"member": "Ti in place of Si", "r²SCAN": -0.7, "PBEsol": -0.63, "RPBE": -0.61}, {"member": "Mn in place of Si", "r²SCAN": -0.94, "PBEsol": -0.63, "RPBE": -0.72}, {"member": "Co in place of Si", "r²SCAN": -0.79, "PBEsol": -0.87, "RPBE": -0.8}, {"member": "Cu in place of Si", "r²SCAN": -1.2, "PBEsol": -1.13, "RPBE": -1.06}, {"member": "As in place of Si", "r²SCAN": -0.18, "PBEsol": -0.21, "RPBE": -0.22}, {"member": "Sb in place of Si", "r²SCAN": -0.68, "PBEsol": -0.73, "RPBE": -0.64}], "agreement": {"margin": 0.05, "PBEsol against r²SCAN": {"on_each_member's_sign": {"agree": 11, "disagree": 0, "too_close_to_tell": 1}, "on_each_pair's_order": {"agree": 56, "disagree": 3, "too_close_to_tell": 7}, "mean_difference": 0.0417, "mean_absolute_difference_as_percent_of_the_mean_size": 11.2, "mean_absolute_difference_in_changes_between_members_as_percent_of_their_mean_size": 26.1}, "RPBE against r²SCAN": {"on_each_member's_sign": {"agree": 11, "disagree": 0, "too_close_to_tell": 1}, "on_each_pair's_order": {"agree": 57, "disagree": 3, "too_close_to_tell": 6}, "mean_difference": 0.0825, "mean_absolute_difference_as_percent_of_the_mean_size": 14.5, "mean_absolute_difference_in_changes_between_members_as_percent_of_their_mean_size": 26.5}}}, {"quantity": "change in the ideal work of separation, in eV for each guest, when the boundary is parted into two free faces, with the guest in its lowest form on or just under either face", "methods_and_checks": [{"for": ["B in place of Si", "C in place of Si", "Al in place of Si", "P in place of Si", "S in place of Si", "Cl in place of Si", "Ti in place of Si", "Cu in place of Si", "As in place of Si", "Sb in place of Si"], "about": "r²SCAN relaxations, from a learned potential's search, with the other methods as single points on those structures, scaled to their own lattices. They're at 0 K, with one guest in a small periodic cell. A guest is kept to its named sort of site, in the bulk too, though it may prefer another. In our tests on 6 cases in conducting compounds, twice the area moved the lowest segregation energy by 0.03 eV on average (3% of the mean size, and at most 0.05 eV), and the change in the work of separation by 0.02 eV on average (2% of the mean size, and at most 0.03 eV). Harder searches on other potentials found a form over 0.05 eV lower, in the bulk or at the boundary, in 1 of 20 random cases, and on the faces in 1 of 20. The wider cells were of NiAl, RuAl and TiN, the searches were in those, ZrN and TaN, and neither had a silicide or an antisite. Too few measurements could be compared to pass or fail our changes to cohesion in conducting compounds. r²SCAN had the right sign for 0 of 2 guests that mechanical tests find to strengthen NiAl's boundaries, or for 2 of 2 with the guest left where the cut finds it. No other compound was checked."}, {"for": ["Mn in place of Si", "Co in place of Si"], "about": "r²SCAN relaxations, from a learned potential's search, with the other methods as single points on those structures, scaled to their own lattices. They're at 0 K, with one guest in a small periodic cell. A guest is kept to its named sort of site, in the bulk too, though it may prefer another. In our tests on 6 cases in conducting compounds, twice the area moved the lowest segregation energy by 0.03 eV on average (3% of the mean size, and at most 0.05 eV), and the change in the work of separation by 0.02 eV on average (2% of the mean size, and at most 0.03 eV). Harder searches on other potentials found a form over 0.05 eV lower, in the bulk or at the boundary, in 1 of 20 random cases, and on the faces in 1 of 20. The wider cells were of NiAl, RuAl and TiN, the searches were in those, ZrN and TaN, and neither had a silicide or an antisite. Too few measurements could be compared to pass or fail our changes to cohesion in conducting compounds. r²SCAN had the right sign for 0 of 2 guests that mechanical tests find to strengthen NiAl's boundaries, or for 2 of 2 with the guest left where the cut finds it. No other compound was checked."}], "members": [{"member": "B in place of Si", "note": "In r²SCAN, on the faces, the final single point has forces of up to 0.58 eV/Å, so the form may lie somewhat lower. So its faces are metastable, and the value of a guest that disturbs them is unsure by up to about 0.9 eV.", "r²SCAN": -0.44, "PBEsol": -0.34, "RPBE": -0.34}, {"member": "C in place of Si", "note": "In r²SCAN, on the faces, the final single point has forces of up to 0.55 eV/Å, so the form may lie somewhat lower. So its faces are metastable, and the value of a guest that disturbs them is unsure by up to about 0.9 eV.", "r²SCAN": -1.49, "PBEsol": -1.32, "RPBE": -1.4}, {"member": "Al in place of Si", "note": "So its faces are metastable, and the value of a guest that disturbs them is unsure by up to about 0.9 eV.", "r²SCAN": -0.01, "PBEsol": -0.03, "RPBE": 0.06}, {"member": "P in place of Si", "note": "So its faces are metastable, and the value of a guest that disturbs them is unsure by up to about 0.9 eV.", "r²SCAN": -0.73, "PBEsol": -0.58, "RPBE": -0.72}, {"member": "S in place of Si", "note": "Relaxed again without the guest, the host of the lowest form on the faces ends in another form, 0.82 eV below the clean parted cell in r²SCAN. The guest's energies there count from that host. If it takes that form only once the guest has gone, they're too high by as much. In r²SCAN, on the faces, the cell without the guest is magnetic, which may be an artefact. So its faces are metastable, and the value of a guest that disturbs them is unsure by up to about 0.9 eV.", "r²SCAN": -1.99, "PBEsol": -1.89, "RPBE": -1.93}, {"member": "Cl in place of Si", "note": "Relaxed again without the guest, the host of the lowest form on the faces ends in another form, 0.54 eV below the clean parted cell in r²SCAN. The guest's energies there count from that host. If it takes that form only once the guest has gone, they're too high by as much. So its faces are metastable, and the value of a guest that disturbs them is unsure by up to about 0.9 eV.", "r²SCAN": -3.42, "PBEsol": -3.14, "RPBE": -3.29}, {"member": "Ti in place of Si", "note": "So its faces are metastable, and the value of a guest that disturbs them is unsure by up to about 0.9 eV.", "r²SCAN": -0.44, "PBEsol": -0.49, "RPBE": -0.46}, {"member": "Mn in place of Si", "note": "So its faces are metastable, and the value of a guest that disturbs them is unsure by up to about 0.9 eV.", "r²SCAN": -0.44, "PBEsol": -0.9, "RPBE": -0.65}, {"member": "Co in place of Si", "note": "So its faces are metastable, and the value of a guest that disturbs them is unsure by up to about 0.9 eV.", "r²SCAN": -0.76, "PBEsol": -1.05, "RPBE": -0.87}, {"member": "Cu in place of Si", "note": "So its faces are metastable, and the value of a guest that disturbs them is unsure by up to about 0.9 eV.", "r²SCAN": -0.16, "PBEsol": -0.17, "RPBE": -0.25}, {"member": "As in place of Si", "note": "So its faces are metastable, and the value of a guest that disturbs them is unsure by up to about 0.9 eV.", "r²SCAN": -1.26, "PBEsol": -1.12, "RPBE": -1.19}, {"member": "Sb in place of Si", "note": "So its faces are metastable, and the value of a guest that disturbs them is unsure by up to about 0.9 eV.", "r²SCAN": -1.79, "PBEsol": -1.57, "RPBE": -1.71}], "agreement": {"margin": 0.05, "PBEsol against r²SCAN": {"on_each_member's_sign": {"agree": 11, "disagree": 0, "too_close_to_tell": 1}, "on_each_pair's_order": {"agree": 61, "disagree": 1, "too_close_to_tell": 4}, "mean_difference": 0.0275, "mean_absolute_difference_as_percent_of_the_mean_size": 15.4, "mean_absolute_difference_in_changes_between_members_as_percent_of_their_mean_size": 21.9}, "RPBE against r²SCAN": {"on_each_member's_sign": {"agree": 11, "disagree": 0, "too_close_to_tell": 1}, "on_each_pair's_order": {"agree": 62, "disagree": 0, "too_close_to_tell": 4}, "mean_difference": 0.015, "mean_absolute_difference_as_percent_of_the_mean_size": 8.0, "mean_absolute_difference_in_changes_between_members_as_percent_of_their_mean_size": 10.7}}}]}